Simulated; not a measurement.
{"formula": "TlCeO(PO4)", "space_group": "C2/c", "property": "band gap", "method": {"name": "HSE06, without phonons or spin–orbit coupling, but for the values that name the coupling", "program": "dft", "known_error": "In our three tests on gaps that end in an empty f level, HSE06 without spin–orbit coupling lay 0 to 1.1 eV above the measured optical gap."}, "notes": ["The change that spin–orbit coupling makes to the gap is from HSE06 made self-consistent with it."], "values": {"band_gap_eV": 3.0, "gap_type": "direct", "valence_top_at": "Γ", "conduction_bottom_at": "Γ", "least_direct_gap_eV": 3.0, "band_gap_with_spin_orbit_eV": 2.9, "least_direct_gap_with_spin_orbit_eV": 2.9}, "structure": {"cell": {"a": 7.315, "b": 9.84, "c": 7.941, "beta": 115.78}, "sites": [["Tl", "4e", 0, 0.3341, 0.25], ["Ce", "4a", 0, 0, 0], ["P", "4e", 0, 0.6893, 0.25], ["O", "4e", 0, 0.0686, 0.25], ["O", "8f", 0.0763, 0.2189, 0.6344], ["O", "8f", 0.1746, 0.4024, 0.8824]], "relaxed_in": "r²SCAN", "starting_structure": "a calculated one from the Alexandria database"}, "ground_state": {"method": "r²SCAN", "program": "dft", "energy_above_hull_meV_per_atom": 52, "band_gap_eV": 1.71, "band_gap_with_spin_orbit_eV": 1.59, "magnetic_order": "none"}, "run_times": {"this_property": ["HSE06 single point with band energies, 2 runs (16 atoms): 44 s (18 k-points, bands at 1 k-point) and 2.3 min (45 k-points, bands at 6 k-points) on 16 vCPUs (Intel Xeon).", "HSE06+SOC single point with band energies (16 atoms, 18 k-points, bands at 1 k-point): 5.5 min on 16 vCPUs (Intel Xeon).", "Together these used 2.3 vCPU-hours."]}}